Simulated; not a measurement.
{"formula": "Mg6IrPt5", "space_group": "Cmmm", "property": "optical response and colour of a metal", "method": {"name": "r²SCAN", "program": "dft", "known_error": "In our tests on 21 metals, its reflectance near 633 nm missed the measured one by 4 percentage points in the median, but by 19 to 28 in copper, TiN and AuAl₂, and in an earlier test by 38 in VN."}, "notes": ["The spectrum is that of independent particles, without local fields or spin–orbit coupling. The free electrons' damping isn't calculated, but taken as 0.1 eV. The transitions between bands are smeared by 0.1 eV, and their lifetimes, which would smooth peaks and dips, are left out.", "A reflectance is a flat surface's at normal incidence, and the colour is that of its mirror reflection in daylight. They and ε are means over polarisations. The film is free-standing and has that mean ε, and the sunlight is AM1.5G. The sphere is far smaller than the wavelength, and a value for a range is a mean over photon energy.", "The lowest plasmon is taken as the first energy at which ε₁ rises through zero with an ε₂ under 2, or under 5 if that zero is sharp. The strongest peak of energy loss can lie far higher. Over 8 eV ε₁ often grazes zero, so the plasmon can be many eV wide, and another zero could have counted. Its energy hasn't been tested against measurement."], "structure": {"cell": {"a": 4.249, "b": 12.74, "c": 6.791}, "sites": [["Mg", "4k", 0, 0, 0.2472], ["Mg", "8n", 0, 0.3343, 0.2472], ["Ir", "2b", 0.5, 0, 0], ["Pt", "2c", 0.5, 0, 0.5], ["Pt", "4i", 0, 0.1665, 0], ["Pt", "4j", 0, 0.1677, 0.5]], "relaxed_in": "r²SCAN", "starting_structure": "a guess, made by putting other elements into another crystal's structure, and relaxing or resizing it with learned potentials"}, "values": {"unscreened_plasma_energy_of_free_electrons_eV": 6.31, "least_unscreened_plasma_energy_over_polarisations_eV": 6.23, "polarisation_of_plasmon_and_onset": "none, as they are those of the mean ε", "lowest_plasmon_eV": 15.4, "interband_onset_eV": null, "reflectance_percent": {"450 nm": 59, "550 nm": 64, "633 nm": 67, "650 nm": 68}, "permittivity_at_633_nm": {"ε1": -12, "ε2": 17}, "interband_ε2": {"0.5 eV": 48, "0.75 eV": 24, "1 eV": 26, "1.25 eV": 28, "1.5 eV": 24, "2 eV": 16, "3 eV": 9.2, "5 eV": 5.1}, "plasmonic_quality_−ε1/ε2_at_633_nm": 0.68, "colour_CIELAB": {"L*": 84, "a*": 2, "b*": 4, "C*": 4}, "sunlight_absorbed_by_an_opaque_piece_percent": 31, "daylight_through_a_10_nm_film_percent": 28, "width_of_hyperbolic_range_eV": 0.0, "absorption_of_a_small_sphere_in_water_um2_per_um3": {"400 to 700 nm": 19, "700 to 1350 nm": 4.4}, "mean_interband_ε2_from_800_to_2500_nm": 28}, "ground_state": {"method": "r²SCAN", "program": "dft", "energy_above_hull_meV_per_atom": 14, "magnetic_order": "none"}, "notes_on_the_results": {"notes": ["The free electrons' plasma energy is 6.31 eV (6.2 along a, 6.2 along b and 6.5 along c). The mean ε₁ first rises through zero at 7.11 eV, but with an ε₂ of 2.9 that is too damped to count as a plasmon. With such a loss a zero counts only if its width is under a fifth of its energy, and this one's width is 4.57 eV. The lowest zero that is sharp, or has little loss, is the plasmon at 15.40 eV.", "The mean ε₂ of the transitions between bands is already over 1 at 0.3 eV, the lowest energy that is looked at, so no onset is given. A clear window, in which it stays under 1 just above the plasmon, is looked for only where the plasmon lies under 5 eV.", "At 633 nm, depending on the polarisation, it reflects 65% along a, 64% along b and 73% along c, a contrast of 9 points.", "The absorption of a small sphere of it in water has no strong, clear peak between 0.5 and 5 eV, but rises to 86 μm² per μm³ by 5 eV. The sphere's plasmon needs ε₁ near −3.5 and a small ε₂.", "From 6.83 eV to 7.45 eV, ε₁ is negative for one polarisation and positive for another. But to count as hyperbolic it has to be larger in size than ε₂ in both, and no such range is 0.05 eV wide. Within that stretch it comes nearest at 7.01 eV, where ε is −0.39 + 3.1i along a, −0.36 + 3.2i along b and 0.30 + 2.5i along c."]}, "run_times": {"this_property": ["r²SCAN single point with independent-particle optics (12 atoms, 320 k-points, 80-point k-mesh for the optics, 172 bands, k·p interpolation between the k-points): 77 s on 4 vCPUs (AMD EPYC)."]}}